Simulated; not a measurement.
{"film": "amorphous In–Ga oxide (In:Ga = 2:1)", "defect": "an oxygen vacancy", "method": "Plane-wave PAW DFT in VASP 6.6.1, with the potentials In_d, Ga_d_GW, Zn, O and H, at 450 eV, in a periodic amorphous cell of about 72 metal atoms, made self-consistent at the one k-point (¼, ¼, ¼). Each run begins with a rough one in PBEsol, which in a charged cell gives a BRMIX warning, as it starts from neutral atoms. Every run is a single point at a structure that r²SCAN relaxed in our DFT code, in a cell that a learned potential had quenched. A defect's structure is a minimum from a search about one site. It needn't be the lowest there, nor its charge the stable one. The cell has one defect for about 100 O, and a uniform background cancels any charge. Its O are matched to the perfect film's by the least movement, which also names any vacant site, and a distance from the defect is from the nearest of that site and its H. r²SCAN and LAK are meta-GGAs, and HSE06 is a screened hybrid. A quadrupole coupling, as NMR sees it, is C_Q = eQV_zz/h, where V_zz is the largest principal value in size of the electric field gradient at the nucleus, with the atoms at rest and no spin. η is that tensor's asymmetry, from 0 to 1, and near 1 the sign of C_Q means little. Q is 2.85783 for ²H, −25.58 for ¹⁷O, 772 for ¹¹⁵In, 107 for ⁷¹Ga and 122 for ⁶⁷Zn, in mb (Pyykkö, Mol. Phys. 116, 1328, 2018), the last good to 8%. The cores are frozen, so their polarisation is left out. The atoms described are any H, any hydroxyl's O, the nearest metal to any H on metal and, where electrons are trapped, the nearby metal or pair of metals whose spheres gain most s electrons in r²SCAN. Beside an H, those must also match the metals that hold the electrons in our DFT code. If that leaves no O or no metal, the most changed one is added, which is that within 4 Å whose 1s level the defect moves most, up or down. In, Ga and Zn count as bonded to O within 2.65, 2.35 and 2.5 Å, and to H within 2.45, 2.2 and 2.25, and H to O within 1.3.", "film's_making": "The film is modelled by 8 cubic, periodic and stoichiometric cells of 180 atoms, with no surface and no hydrogen of their own. A learned potential cooled each from a melt, at 10 K/ps from 1,900 to 700 K, at no pressure. r²SCAN relaxed the cells to zero pressure, though a cube keeps a shear stress of about 1 GPa, and aged them: it put a vacancy (neutral, and +2) or a proton at each O, or a hydride beside each metal atom, relaxed, undid that and relaxed again, and kept any form that was over 0.04 eV lower with no O–O or metal–metal bond. A wider search can still find lower ones. A sputtered or ALD film isn't made so, and its structure may differ.", "known_errors": "Against PySCF's r²SCAN with all electrons in 11 small molecules, the gradients at In, Ga and Zn were on average 10 to 12% too small with the usual potentials, and 2 to 4% with semicore ones, which free the next s and p shells. With either they were about 4% too small at O, and 3% too large at H. In four cells of amorphous InGaZnO₄, semicore potentials raised In's by 10%, Ga's by 9% and Zn's by 4%. No value here is corrected for that. In five defects' cells with the usual potentials, a cutoff of 600 eV or four k-points moved an element's in r²SCAN by under 1% on average. No larger cell was tried, and no second code has repeated a film.", "lab_check": "Against seven measured couplings of Zn, Ga and O in crystalline oxides and hydroxides, r²SCAN's median miss was 20%, which misses our bar of 15%, LAK's 20% and HSE06's 18%. r²SCAN's were 20 to 26% too small at three Ga, 43% at the one Zn, and up to 17% too large at three O. With semicore potentials, which we tried afterwards, its median miss was 18%. We found none at In or H, or in a film.", "series": "Quadrupole couplings: oxygen vacancies in amorphous In–Ga oxide (In:Ga = 2:1)", "cell": {"name": "cell 8, site 176", "atoms_with_no_defect": "In48 Ga24 O108", "side_Å": 13.11, "film's_density_g/cm³": 6.44}, "charge": "0", "metals_about_the_vacant_site_in_the_perfect_film": "In2Ga", "atoms_within_4_Å_of_the_defect_or_described_below,_by_their_numbers_in_this_cell,_xyz_in_Å": "the vacant site: 0.00 0.00 0.00; Ga 50: -0.78 -1.35 -0.01; In 15: 1.03 0.18 1.59; O 134: 0.06 -1.75 -1.63; In 19: 0.64 -0.01 -2.56; O 158: 2.61 1.24 0.15; O 155: -2.55 -1.45 -0.64; O 153: -0.97 1.44 -2.50; Ga 68: -1.68 1.70 1.92; O 87: -2.14 2.20 0.11; O 125: -0.40 -2.95 0.91; O 89: -0.47 0.73 3.08; O 119: -2.76 0.04 1.81; O 73: 2.06 -1.58 2.21; O 100: 1.55 2.04 -2.46; In 7: -3.58 0.24 -0.07; Ga 53: 2.18 2.80 -0.87; O 132: -0.17 3.06 2.15; O 159: 2.66 -0.36 -2.69; In 25: -1.02 3.44 -1.28; O 108: 2.83 -2.50 -0.71; In 23: 1.72 -3.32 0.86; In 26: 3.77 -0.54 -0.91; O 152: 2.23 1.37 3.02", "about_this_form": ["The perfect film here is a lower form of the cell, to which the search for this defect led."], "nuclei": [{"nucleus": "¹⁷O of atom 134", "is": "the most changed O within 4 Å", "neighbours_(and_how_many_O_each_metal_has)": "Ga at 1.86 Å (3 O), In at 2.06 Å (5 O), In at 2.11 Å (5 O)", "from_the_defect_Å": 2.39, "in_the_perfect_film": "Ga at 1.84 Å (4 O), In at 2.06 Å (5 O), In at 2.10 Å (6 O)", "moved_from_there_Å": 0.33, "in_the_perfect_film_in_r²SCAN": {"C_Q_MHz": 5.59, "η": 0.39}, "C_Q_MHz": {"r²SCAN": 6.31, "LAK": 5.91, "HSE06": 6.54}, "η": {"r²SCAN": 0.44, "LAK": 0.44, "HSE06": 0.44}}, {"nucleus": "¹¹⁵In of atom 15", "is": "a metal with a share of the trapped electrons", "neighbours": "O at 2.13, 2.19, 2.21 and 2.39 Å; nearest metal Ga at 2.86 Å", "from_the_defect_Å": 1.9, "in_the_perfect_film": "O at 2.08, 2.10, 2.12, 2.15 and 2.29 Å; nearest metal Ga at 3.17 Å", "moved_from_there_Å": 0.23, "s_electrons_gained_in_r²SCAN": 0.11, "in_the_perfect_film_in_r²SCAN": {"C_Q_MHz": -184, "η": 0.66}, "C_Q_MHz": {"r²SCAN": -203, "LAK": -220, "HSE06": -222}, "η": {"r²SCAN": 0.94, "LAK": 0.85, "HSE06": 0.9}}, {"nucleus": "⁷¹Ga of atom 50", "is": "a metal with a share of the trapped electrons", "neighbours": "O at 1.86, 1.88 and 1.89 Å; nearest metal In at 2.86 Å", "from_the_defect_Å": 1.56, "in_the_perfect_film": "O at 1.84, 1.84, 1.84 and 1.86 Å; nearest metal In at 2.99 Å", "moved_from_there_Å": 0.36, "s_electrons_gained_in_r²SCAN": 0.07, "in_the_perfect_film_in_r²SCAN": {"C_Q_MHz": 10.2, "η": 0.69}, "C_Q_MHz": {"r²SCAN": -9.1, "LAK": -10.1, "HSE06": -9.3}, "η": {"r²SCAN": 0.21, "LAK": 0.13, "HSE06": 0.2}}], "other_atoms_within_4_Å": {"columns": "the atom (and its neighbours), its distance from the defect in Å, C_Q in MHz in the perfect film in r²SCAN, the same here in r²SCAN, LAK and HSE06, and η here in r²SCAN", "rows": ["In 19 (5 O, was 6 O) 2.64 238 242 241 254 0.27", "O 158 (In3Ga) 2.89 -2.96 -2.91 -2.87 -3.01 0.26", "O 155 (In2Ga) 3.00 5.36 5.74 5.34 5.98 0.51", "O 153 (In4) 3.04 -2.12 2.17 2.02 2.23 0.83", "Ga 68 (5 O) 3.07 -13.6 -11.7 -11.9 -12.2 0.78", "O 87 (In3Ga) 3.07 4.62 4.37 4.09 4.60 0.77", "O 125 (InGa2) 3.11 5.18 4.68 4.34 4.94 0.23", "O 89 (In3Ga) 3.20 2.94 2.71 2.60 2.69 0.72", "O 119 (InGa2) 3.30 5.33 4.98 4.74 5.19 0.67", "O 73 (In4) 3.41 1.73 1.51 1.40 1.58 0.69", "O 100 (In3Ga) 3.55 -2.26 -2.12 -2.01 -2.19 0.71", "In 7 (6 O) 3.59 295 280 276 294 0.30", "Ga 53 (5 O) 3.66 -7.7 -8.3 -8.4 -8.6 0.81", "O 132 (InGa2) 3.75 4.24 -4.39 -4.17 4.60 0.99", "O 159 (In4) 3.80 3.89 3.89 3.63 4.07 0.33", "In 25 (6 O) 3.81 236 243 241 255 0.90", "O 108 (In3) 3.84 6.61 6.69 6.31 6.98 0.33", "In 23 (6 O) 3.84 -263 -237 -235 -251 0.72", "In 26 (6 O) 3.92 -229 -204 -203 -214 0.39", "O 152 (In4) 3.99 2.91 3.02 2.78 3.26 0.39"]}, "run_times": ["r²SCAN ground state, with core levels and field gradients, in VASP, 2 runs (179 to 180 atoms): 682 to 912 s each on 16 vCPUs (AMD EPYC).", "LAK ground state, with core levels and field gradients, in VASP (179 atoms): 998 s on 16 vCPUs (AMD EPYC).", "HSE06 ground state, with core levels and field gradients, in VASP (179 atoms): 2,270 s on 16 vCPUs (Intel Xeon)."]}